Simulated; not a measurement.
{"material": "amorphous Al₀.₇Mg₀.₃O₀.₉₈N₀.₂₅ on GaN", "family": "amorphous insulators on GaN and silicon carbide", "design": {"channel": "GaN", "host": "Al", "guest": "Mg", "share": 0.3, "nitrogen": 0.2}, "what": "one periodic stack of amorphous Al₀.₇Mg₀.₃O₀.₉₈N₀.₂₅ and GaN(0001), with two interfaces", "formula": "Al42Ga120Mg18H18N136O66", "method": "Quenched from the melt with the learned potential PET-MAD, and partly relaxed in r²SCAN with the channel's inner planes held. The barriers use this stack's line-up, HSE06 edges for the channel, and dielectric-dependent PBE0 edges for the vibrating glass. The channel is two mirrored halves, whose backs are capped with hydrogen and face each other across a gap.", "check_against_measurements": {"summary": "Barriers for holes were compared with 18 photoemission values from three groups, mostly of simple oxides on GaN. A change of insulator within one group's values was 0.63 eV off, against 1.03 eV for predicting no change, but among the metal oxides alone it was hardly better than predicting no change. Barriers for electrons failed the same check (1.6 eV off, no better than no change), and oxynitrides, the interface's own dipole and the other properties are unchecked.", "properties": {"barrier for holes": {"bar": "missed, with an error in a change of 0.63 eV, where 0.5 was allowed and predicting no change gives 1.03", "least_change_taken_as_resolved": "0.65 eV"}}, "failed": {"barrier for electrons": "an error in a change of 1.63 eV, against a bar of 0.50 and 1.60 for predicting no change"}}, "known_limit": "Against 12 measured cases on GaN and SiC, ten of this method's conduction edges were within about 0.8 eV, as often high as low. MgO's was about 3 eV too low, and that of an oxide of Al and Ti 1.5 eV too high. So a change in the barrier for electrons between insulators was no better than predicting none.", "caveats": ["By our own rule, a cell is partly crystallised if its cations' strongest Bragg peak is over half a perfect crystal's. Glassy ones have 0.15 to 0.4 of it, and some lie between.", "The hybrid's gaps of these glasses can miss those of real films by about 2 eV either way. Silica's is 9.9 eV against a measured 8.9 (Afanas'ev and Stesmans, 2000), and MgO's barriers on GaN are 2.3 eV for holes and 0.1 for electrons, against a measured 1.2 and 2.8 (Supardan and colleagues, 2019)."], "against_photoemission": "This very pair wasn't compared. In the check's Al₂O₃ on GaN, the insulator's conduction edge over the channel's valence edge is 0.13 eV above the median of 3 series of measurements (whose values span 0.8 eV), and the barrier for holes is within 0.1 eV of the median of 2 series of measurements (whose values span 0.8 eV). Nitrogen moves the valence edge, and this design may miss by another amount.", "quench_ps": 13.8, "partly_crystallised": false, "strongest_bragg_peak_of_the_cations": 0.247, "barriers_ev": {"electrons": 1.906, "holes": 0.516}, "r2scan_gap_at_one_k_point_ev": 1.161, "largest_force_left_ev_angstrom": 0.031, "structure_from_learned_potential": {"lattice_angstrom": [[9.567, 5.524, 0.0], [-9.567, 5.524, 0.0], [0.0, 0.0, 46.456]], "sites_fractional": [["Ga", 0.0034, 0.5053, 0.603], ["Ga", 0.1643, 0.836, 0.609], ["Ga", 0.0051, 0.0035, 0.6027], ["Ga", 0.169, 0.3357, 0.6022], ["Ga", 0.3326, 0.6687, 0.6046], ["Ga", 0.34, 0.1732, 0.6038], ["Ga", 0.5031, 0.5025, 0.6037], ["Ga", 0.6689, 0.8349, 0.6015], ["Ga", 0.5001, 0.0001, 0.6043], ["Ga", 0.6686, 0.3364, 0.6015], ["Ga", 0.8346, 0.6717, 0.6068], ["Ga", 0.8351, 0.168, 0.5999], ["N", 0.1684, 0.6733, 0.5907], ["N", 0.3335, 0.0012, 0.5917], ["N", 0.1729, 0.1716, 0.5894], ["N", 0.3361, 0.5034, 0.5907], ["N", 0.499, 0.8329, 0.5899], ["N", 0.503, 0.3374, 0.589], ["N", 0.6692, 0.6679, 0.5901], ["N", 0.8374, 0.0024, 0.5889], ["N", 0.6667, 0.1667, 0.5896], ["N", 0.8363, 0.5061, 0.5907], ["N", 0.0009, 0.8346, 0.591], ["N", 0.0014, 0.3362, 0.5889], ["Ga", 0.1674, 0.6688, 0.5487], ["Ga", 0.3323, 0.9992, 0.5491], ["Ga", 0.1677, 0.1672, 0.5476], ["Ga", 0.3342, 0.5011, 0.5482], ["Ga", 0.4992, 0.833, 0.548], ["Ga", 0.4996, 0.3335, 0.5475], ["Ga", 0.6676, 0.6663, 0.5482], ["Ga", 0.8342, 0.9998, 0.5471], ["Ga", 0.6657, 0.1661, 0.5474], ["Ga", 0.8343, 0.5019, 0.5483], ["Ga", 0.0005, 0.8326, 0.5489], ["Ga", 0.0006, 0.3343, 0.5472], ["N", 0.0, 0.5, 0.5343], ["N", 0.1667, 0.8333, 0.5343], ["N", 0.0, 0.0, 0.5343], ["N", 0.1667, 0.3333, 0.5343], ["N", 0.3333, 0.6667, 0.5343], ["N", 0.3333, 0.1667, 0.5343], ["N", 0.5, 0.5, 0.5343], ["N", 0.6667, 0.8333, 0.5343], ["N", 0.5, 0.0, 0.5343], ["N", 0.6667, 0.3333, 0.5343], ["N", 0.8333, 0.6667, 0.5343], ["N", 0.8333, 0.1667, 0.5343], ["Ga", 0.0, 0.5, 0.4921], ["Ga", 0.1667, 0.8333, 0.4921], ["Ga", 0.0, 0.0, 0.4921], ["Ga", 0.1667, 0.3333, 0.4921], ["Ga", 0.3333, 0.6667, 0.4921], ["Ga", 0.3333, 0.1667, 0.4921], ["Ga", 0.5, 0.5, 0.4921], ["Ga", 0.6667, 0.8333, 0.4921], ["Ga", 0.5, 0.0, 0.4921], ["Ga", 0.6667, 0.3333, 0.4921], ["Ga", 0.8333, 0.6667, 0.4921], ["Ga", 0.8333, 0.1667, 0.4921], ["N", 0.1667, 0.6667, 0.4784], ["N", 0.3333, 1.0, 0.4784], ["N", 0.1667, 0.1667, 0.4784], ["N", 0.3333, 0.5, 0.4784], ["N", 0.5, 0.8333, 0.4784], ["N", 0.5, 0.3333, 0.4784], ["N", 0.6667, 0.6667, 0.4784], ["N", 0.8333, 1.0, 0.4784], ["N", 0.6667, 0.1667, 0.4784], ["N", 0.8333, 0.5, 0.4784], ["N", 0.0, 0.8333, 0.4784], ["N", 1.0, 0.3333, 0.4784], ["Ga", 0.1667, 0.6667, 0.4362], ["Ga", 0.3333, 1.0, 0.4362], ["Ga", 0.1667, 0.1667, 0.4362], ["Ga", 0.3333, 0.5, 0.4362], ["Ga", 0.5, 0.8333, 0.4362], ["Ga", 0.5, 0.3333, 0.4362], ["Ga", 0.6667, 0.6667, 0.4362], ["Ga", 0.8333, 1.0, 0.4362], ["Ga", 0.6667, 0.1667, 0.4362], ["Ga", 0.8333, 0.5, 0.4362], ["Ga", 0.0, 0.8333, 0.4362], ["Ga", 1.0, 0.3333, 0.4362], ["N", 0.0, 0.5, 0.4225], ["N", 0.1667, 0.8333, 0.4225], ["N", 0.0, 0.0, 0.4225], ["N", 0.1667, 0.3333, 0.4225], ["N", 0.3333, 0.6667, 0.4225], ["N", 0.3333, 0.1667, 0.4225], ["N", 0.5, 0.5, 0.4225], ["N", 0.6667, 0.8333, 0.4225], ["N", 0.5, 0.0, 0.4225], ["N", 0.6667, 0.3333, 0.4225], ["N", 0.8333, 0.6667, 0.4225], ["N", 0.8333, 0.1667, 0.4225], ["Ga", 0.0, 0.5, 0.3803], ["Ga", 0.1667, 0.8333, 0.3803], ["Ga", 0.0, 0.0, 0.3803], ["Ga", 0.1667, 0.3333, 0.3803], ["Ga", 0.3333, 0.6667, 0.3803], ["Ga", 0.3333, 0.1667, 0.3803], ["Ga", 0.5, 0.5, 0.3803], ["Ga", 0.6667, 0.8333, 0.3803], ["Ga", 0.5, 0.0, 0.3803], ["Ga", 0.6667, 0.3333, 0.3803], ["Ga", 0.8333, 0.6667, 0.3803], ["Ga", 0.8333, 0.1667, 0.3803], ["N", 0.1667, 0.6667, 0.3666], ["N", 0.3333, 1.0, 0.3666], ["N", 0.1667, 0.1667, 0.3666], ["N", 0.3333, 0.5, 0.3666], ["N", 0.5, 0.8333, 0.3666], ["N", 0.5, 0.3333, 0.3666], ["N", 0.6667, 0.6667, 0.3666], ["N", 0.8333, 1.0, 0.3666], ["N", 0.6667, 0.1667, 0.3666], ["N", 0.8333, 0.5, 0.3666], ["N", 0.0, 0.8333, 0.3666], ["N", 1.0, 0.3333, 0.3666], ["H", 0.3333, 1.0, 0.3446], ["H", 0.1667, 0.1667, 0.3446], ["H", 0.3333, 0.5, 0.3446], ["H", 0.5, 0.8333, 0.3446], ["H", 0.6667, 0.6667, 0.3446], ["H", 0.6667, 0.1667, 0.3446], ["H", 0.8333, 0.5, 0.3446], ["H", 0.0, 0.8333, 0.3446], ["H", 1.0, 0.3333, 0.3446], ["Ga", 0.0062, 0.5027, 0.9997], ["Ga", 0.171, 0.837, 0.9999], ["Ga", 0.0004, 0.0028, 0.9984], ["Ga", 0.1715, 0.3349, 0.0006], ["Ga", 0.3372, 0.6701, 0.9984], ["Ga", 0.3319, 0.1661, 0.9993], ["Ga", 0.5028, 0.5045, 0.0053], ["Ga", 0.6705, 0.8376, 0.0005], ["Ga", 0.5012, 0.9999, 0.0009], ["Ga", 0.6699, 0.3385, 0.002], ["Ga", 0.8327, 0.6655, 0.9976], ["Ga", 0.835, 0.171, 0.0025], ["N", 0.1718, 0.6705, 0.0134], ["N", 0.3362, 0.002, 0.0138], ["N", 0.1663, 0.1677, 0.0138], ["N", 0.3327, 0.5034, 0.0144], ["N", 0.5001, 0.8341, 0.0141], ["N", 0.5007, 0.3341, 0.0146], ["N", 0.6715, 0.6714, 0.0149], ["N", 0.8365, 0.0043, 0.0142], ["N", 0.6654, 0.1678, 0.0143], ["N", 0.8388, 0.5027, 0.0142], ["N", 0.0017, 0.8351, 0.0122], ["N", 0.0052, 0.3351, 0.014], ["Ga", 0.1676, 0.6673, 0.0556], ["Ga", 0.3335, 0.0, 0.0559], ["Ga", 0.1662, 0.1664, 0.0557], ["Ga", 0.3323, 0.5008, 0.0565], ["Ga", 0.4998, 0.8329, 0.056], ["Ga", 0.4997, 0.3323, 0.0565], ["Ga", 0.669, 0.6683, 0.0565], ["Ga", 0.8342, 0.0001, 0.056], ["Ga", 0.6661, 0.1665, 0.0565], ["Ga", 0.8346, 0.5012, 0.0559], ["Ga", 1.0, 0.8334, 0.0549], ["Ga", 0.0011, 0.334, 0.0562], ["N", 0.0, 0.5, 0.0697], ["N", 0.1667, 0.8333, 0.0697], ["N", 0.0, 0.0, 0.0697], ["N", 0.1667, 0.3333, 0.0697], ["N", 0.3333, 0.6667, 0.0697], ["N", 0.3333, 0.1667, 0.0697], ["N", 0.5, 0.5, 0.0697], ["N", 0.6667, 0.8333, 0.0697], ["N", 0.5, 0.0, 0.0697], ["N", 0.6667, 0.3333, 0.0697], ["N", 0.8333, 0.6667, 0.0697], ["N", 0.8333, 0.1667, 0.0697], ["Ga", 0.0, 0.5, 0.1118], ["Ga", 0.1667, 0.8333, 0.1118], ["Ga", 0.0, 0.0, 0.1118], ["Ga", 0.1667, 0.3333, 0.1118], ["Ga", 0.3333, 0.6667, 0.1118], ["Ga", 0.3333, 0.1667, 0.1118], ["Ga", 0.5, 0.5, 0.1118], ["Ga", 0.6667, 0.8333, 0.1118], ["Ga", 0.5, 0.0, 0.1118], ["Ga", 0.6667, 0.3333, 0.1118], ["Ga", 0.8333, 0.6667, 0.1118], ["Ga", 0.8333, 0.1667, 0.1118], ["N", 0.1667, 0.6667, 0.1256], ["N", 0.3333, 1.0, 0.1256], ["N", 0.1667, 0.1667, 0.1256], ["N", 0.3333, 0.5, 0.1256], ["N", 0.5, 0.8333, 0.1256], ["N", 0.5, 0.3333, 0.1256], ["N", 0.6667, 0.6667, 0.1256], ["N", 0.8333, 1.0, 0.1256], ["N", 0.6667, 0.1667, 0.1256], ["N", 0.8333, 0.5, 0.1256], ["N", 0.0, 0.8333, 0.1256], ["N", 1.0, 0.3333, 0.1256], ["Ga", 0.1667, 0.6667, 0.1677], ["Ga", 0.3333, 1.0, 0.1677], ["Ga", 0.1667, 0.1667, 0.1677], ["Ga", 0.3333, 0.5, 0.1677], ["Ga", 0.5, 0.8333, 0.1677], ["Ga", 0.5, 0.3333, 0.1677], ["Ga", 0.6667, 0.6667, 0.1677], ["Ga", 0.8333, 1.0, 0.1677], ["Ga", 0.6667, 0.1667, 0.1677], ["Ga", 0.8333, 0.5, 0.1677], ["Ga", 0.0, 0.8333, 0.1677], ["Ga", 1.0, 0.3333, 0.1677], ["N", 0.0, 0.5, 0.1815], ["N", 0.1667, 0.8333, 0.1815], ["N", 0.0, 0.0, 0.1815], ["N", 0.1667, 0.3333, 0.1815], ["N", 0.3333, 0.6667, 0.1815], ["N", 0.3333, 0.1667, 0.1815], ["N", 0.5, 0.5, 0.1815], ["N", 0.6667, 0.8333, 0.1815], ["N", 0.5, 0.0, 0.1815], ["N", 0.6667, 0.3333, 0.1815], ["N", 0.8333, 0.6667, 0.1815], ["N", 0.8333, 0.1667, 0.1815], ["Ga", 0.0, 0.5, 0.2236], ["Ga", 0.1667, 0.8333, 0.2236], ["Ga", 0.0, 0.0, 0.2236], ["Ga", 0.1667, 0.3333, 0.2236], ["Ga", 0.3333, 0.6667, 0.2236], ["Ga", 0.3333, 0.1667, 0.2236], ["Ga", 0.5, 0.5, 0.2236], ["Ga", 0.6667, 0.8333, 0.2236], ["Ga", 0.5, 0.0, 0.2236], ["Ga", 0.6667, 0.3333, 0.2236], ["Ga", 0.8333, 0.6667, 0.2236], ["Ga", 0.8333, 0.1667, 0.2236], ["N", 0.1667, 0.6667, 0.2374], ["N", 0.3333, 1.0, 0.2374], ["N", 0.1667, 0.1667, 0.2374], ["N", 0.3333, 0.5, 0.2374], ["N", 0.5, 0.8333, 0.2374], ["N", 0.5, 0.3333, 0.2374], ["N", 0.6667, 0.6667, 0.2374], ["N", 0.8333, 1.0, 0.2374], ["N", 0.6667, 0.1667, 0.2374], ["N", 0.8333, 0.5, 0.2374], ["N", 0.0, 0.8333, 0.2374], ["N", 1.0, 0.3333, 0.2374], ["H", 0.3333, 1.0, 0.2594], ["H", 0.1667, 0.1667, 0.2594], ["H", 0.3333, 0.5, 0.2594], ["H", 0.5, 0.8333, 0.2594], ["H", 0.6667, 0.6667, 0.2594], ["H", 0.6667, 0.1667, 0.2594], ["H", 0.8333, 0.5, 0.2594], ["H", 0.0, 0.8333, 0.2594], ["H", 1.0, 0.3333, 0.2594], ["Al", 0.1123, 0.8798, 0.8218], ["O", 0.3209, 0.5278, 0.8138], ["O", 0.2021, 0.3571, 0.9567], ["O", 0.4487, 0.2895, 0.7535], ["Mg", 0.1088, 0.0404, 0.8769], ["Al", 0.5582, 0.8475, 0.7097], ["N", 0.8374, 0.3652, 0.9079], ["O", 0.149, 0.4677, 0.9056], ["Al", 0.6738, 0.992, 0.655], ["N", 0.0154, 0.4917, 0.959], ["Al", 0.5265, 0.1802, 0.7625], ["O", 0.5729, 0.3655, 0.8661], ["Al", 0.5226, 0.6821, 0.9465], ["O", 0.7031, 0.5144, 0.8105], ["O", 0.6097, 0.7441, 0.7916], ["O", 0.6195, 0.6477, 0.9198], ["Mg", 0.8578, 0.984, 0.7115], ["O", 0.1535, 0.86, 0.7355], ["O", 0.0336, 0.0452, 0.6415], ["O", 0.5725, 0.1611, 0.9059], ["Al", 0.9309, 0.9789, 0.824], ["Mg", 0.1636, 0.0085, 0.9363], ["Al", 0.7562, 0.6647, 0.8331], ["Al", 0.3595, 0.3383, 0.9473], ["Mg", 0.334, 0.8307, 0.6631], ["O", 0.4113, 0.9948, 0.7605], ["Mg", 0.7782, 0.4405, 0.8692], ["N", 0.0639, 0.177, 0.8962], ["O", 0.1294, 0.8636, 0.8612], ["O", 0.1135, 0.0706, 0.8327], ["O", 0.4942, 0.5113, 0.9644], ["O", 0.0905, 0.3301, 0.8445], ["O", 0.8321, 0.1559, 0.6425], ["N", 0.1906, 0.2621, 0.7849], ["O", 0.6794, 0.8486, 0.6409], ["Al", 0.4232, 0.648, 0.7858], ["O", 0.329, 0.8493, 0.9062], ["O", 0.8254, 0.6401, 0.8664], ["Al", 0.3048, 0.9381, 0.8783], ["N", 0.345, 0.6702, 0.9546], ["Mg", 0.3629, 0.5388, 0.7121], ["N", 0.7178, 0.3108, 0.7536], ["O", 0.6973, 0.9882, 0.6915], ["N", 0.9937, 0.3925, 0.7978], ["O", 0.0085, 0.0287, 0.7423], ["Mg", 0.8314, 0.8309, 0.9371], ["Al", 0.1006, 0.973, 0.721], ["O", 0.5859, 0.614, 0.847], ["N", 0.2751, 0.3228, 0.7192], ["Mg", 0.9535, 0.6973, 0.7338], ["Mg", 0.6447, 0.6796, 0.662], ["Al", 0.4698, 0.1946, 0.8814], ["O", 0.5325, 0.69, 0.6949], ["O", 0.5547, 0.355, 0.6939], ["O", 0.8316, 0.6896, 0.6468], ["O", 0.7192, 0.2903, 0.835], ["O", 0.765, 0.6504, 0.749], ["Al", 0.0004, 0.172, 0.6547], ["O", 0.1623, 0.7664, 0.8069], ["Mg", 0.1193, 0.6089, 0.7836], ["Mg", 0.8255, 0.3341, 0.6565], ["N", 0.6653, 0.8462, 0.9603], ["Al", 0.0159, 0.1485, 0.768], ["O", 0.6621, 0.3282, 0.6413], ["N", 0.1432, 0.4759, 0.6973], ["O", 0.5254, 0.4969, 0.6434], ["Mg", 0.6964, 0.474, 0.7696], ["O", 0.8178, 0.182, 0.9618], ["Al", 0.3407, 0.8359, 0.9422], ["Al", 0.7358, 0.1835, 0.8951], ["Al", 0.9828, 0.7511, 0.8842], ["O", 0.2641, 0.0719, 0.7028], ["O", 0.1402, 0.3363, 0.6425], ["Al", 0.5244, 0.3454, 0.6559], ["O", 0.9187, 0.8125, 0.8172], ["O", 0.9827, 0.262, 0.7447], ["O", 0.9942, 0.5337, 0.7462], ["Al", 0.1473, 0.3761, 0.8087], ["Mg", 0.6739, 0.9394, 0.7848], ["N", 0.3288, 0.1709, 0.9594], ["Al", 0.3947, 0.2472, 0.7147], ["Al", 0.6779, 0.0063, 0.9458], ["N", 0.7704, 0.051, 0.9125], ["O", 0.5049, 0.9923, 0.9579], ["O", 0.8825, 0.0494, 0.7945], ["O", 0.3637, 0.2008, 0.6439], ["Mg", 0.5478, 0.5189, 0.8863], ["O", 0.4061, 0.3316, 0.823], ["O", 0.8246, 0.18, 0.862], ["Mg", 0.9798, 0.1562, 0.9357], ["Al", 0.1654, 0.3471, 0.8797], ["Al", 0.3396, 0.8892, 0.7918], ["O", 0.0026, 0.4829, 0.6427], ["O", 0.9692, 0.4835, 0.8576], ["Al", 0.0101, 0.4935, 0.8939], ["Al", 0.9969, 0.5023, 0.7075], ["Al", 0.6483, 0.522, 0.9428], ["O", 0.503, 0.1413, 0.7196], ["O", 0.4012, 0.858, 0.7048], ["Al", 0.6357, 0.6969, 0.755], ["N", 0.8198, 0.6524, 0.9572], ["O", 0.6796, 0.3455, 0.9611], ["Al", 0.3435, 0.9577, 0.725], ["Al", 0.9843, 0.7571, 0.6689], ["O", 0.3273, 0.7277, 0.7772], ["O", 0.9966, 0.0112, 0.9585], ["O", 0.5308, 0.2122, 0.8002], ["Al", 0.8823, 0.077, 0.881], ["O", 0.3469, 0.4365, 0.8735], ["Mg", 0.1978, 0.0434, 0.6608], ["N", 0.4392, 0.0611, 0.8544], ["O", 0.3029, 0.6511, 0.6446], ["Al", 0.1576, 0.4961, 0.6579], ["O", 0.2586, 0.0145, 0.8014], ["O", 0.5037, 0.3769, 0.9223], ["O", 0.8295, 0.3506, 0.6973], ["O", 0.1898, 0.839, 0.9586], ["N", 0.1595, 0.8476, 0.65], ["O", 0.2927, 0.085, 0.8969], ["Al", 0.5662, 0.1112, 0.8265], ["Al", 0.3369, 0.3651, 0.7572], ["O", 0.5333, 0.9663, 0.8056], ["Al", 0.9127, 0.3325, 0.8364], ["O", 0.8643, 0.9462, 0.8582], ["Al", 0.4156, 0.4849, 0.8385], ["Al", 0.6687, 0.2938, 0.7142], ["O", 0.669, 0.8669, 0.7408], ["Al", 0.5827, 0.3502, 0.8259], ["Mg", 0.0054, 0.6708, 0.9445], ["Mg", 0.5057, 0.1886, 0.9418], ["Al", 0.1019, 0.3026, 0.7129], ["Al", 0.1781, 0.5027, 0.9435], ["Al", 0.9029, 0.3571, 0.7624], ["O", 0.9934, 0.1596, 0.6912], ["O", 0.9733, 0.6367, 0.695], ["O", 0.9959, 0.8778, 0.9092], ["N", 0.4446, 0.5564, 0.7548], ["O", 0.516, 0.9815, 0.644], ["O", 0.9677, 0.8756, 0.6953], ["Al", 0.2617, 0.1721, 0.8093], ["O", 0.0349, 0.6544, 0.9047], ["Al", 0.8383, 0.3534, 0.9465]]}, "structure_after_r2scan": {"lattice_angstrom": [[9.567, 5.524, 0.0], [-9.567, 5.524, 0.0], [0.0, 0.0, 46.456]], "sites_fractional": [["Ga", 0.0001, 0.5006, 0.603], ["Ga", 0.1606, 0.831, 0.6089], ["Ga", 0.0017, 0.9993, 0.6024], ["Ga", 0.1658, 0.3313, 0.6025], ["Ga", 0.329, 0.6639, 0.6049], ["Ga", 0.3377, 0.1699, 0.6032], ["Ga", 0.5008, 0.4983, 0.6038], ["Ga", 0.6658, 0.8307, 0.6016], ["Ga", 0.497, 0.9961, 0.6045], ["Ga", 0.6656, 0.3328, 0.6016], ["Ga", 0.8321, 0.668, 0.6065], ["Ga", 0.8323, 0.1642, 0.6003], ["N", 0.1654, 0.6686, 0.5906], ["N", 0.3311, 0.9975, 0.5916], ["N", 0.17, 0.1681, 0.5893], ["N", 0.3333, 0.4992, 0.5909], ["N", 0.4959, 0.8289, 0.5899], ["N", 0.5009, 0.3343, 0.5887], ["N", 0.6667, 0.6643, 0.59], ["N", 0.8342, 0.9989, 0.5889], ["N", 0.6642, 0.1631, 0.5897], ["N", 0.8335, 0.5023, 0.5906], ["N", 0.9982, 0.8313, 0.5907], ["N", 0.9987, 0.3318, 0.5889], ["Ga", 0.1669, 0.6682, 0.5488], ["Ga", 0.3322, 0.9986, 0.5491], ["Ga", 0.1675, 0.1671, 0.5477], ["Ga", 0.3338, 0.5006, 0.5484], ["Ga", 0.4987, 0.8325, 0.5482], ["Ga", 0.4996, 0.3335, 0.5474], ["Ga", 0.6674, 0.6659, 0.5482], ["Ga", 0.8339, 0.9995, 0.5472], ["Ga", 0.6654, 0.1657, 0.5476], ["Ga", 0.8339, 0.5016, 0.5484], ["Ga", 0.0002, 0.8322, 0.5489], ["Ga", 0.0003, 0.3339, 0.5473], ["N", 0.0, 0.5, 0.5343], ["N", 0.1667, 0.8333, 0.5343], ["N", 0.0, 0.0, 0.5343], ["N", 0.1667, 0.3333, 0.5343], ["N", 0.3333, 0.6667, 0.5343], ["N", 0.3333, 0.1667, 0.5343], ["N", 0.5, 0.5, 0.5343], ["N", 0.6667, 0.8333, 0.5343], ["N", 0.5, 0.0, 0.5343], ["N", 0.6667, 0.3333, 0.5343], ["N", 0.8333, 0.6667, 0.5343], ["N", 0.8333, 0.1667, 0.5343], ["Ga", 0.0, 0.5, 0.4921], ["Ga", 0.1667, 0.8333, 0.4921], ["Ga", 0.0, 0.0, 0.4921], ["Ga", 0.1667, 0.3333, 0.4921], ["Ga", 0.3333, 0.6667, 0.4921], ["Ga", 0.3333, 0.1667, 0.4921], ["Ga", 0.5, 0.5, 0.4921], ["Ga", 0.6667, 0.8333, 0.4921], ["Ga", 0.5, 0.0, 0.4921], ["Ga", 0.6667, 0.3333, 0.4921], ["Ga", 0.8333, 0.6667, 0.4921], ["Ga", 0.8333, 0.1667, 0.4921], ["N", 0.1667, 0.6667, 0.4784], ["N", 0.3333, 1.0, 0.4784], ["N", 0.1667, 0.1667, 0.4784], ["N", 0.3333, 0.5, 0.4784], ["N", 0.5, 0.8333, 0.4784], ["N", 0.5, 0.3333, 0.4784], ["N", 0.6667, 0.6667, 0.4784], ["N", 0.8333, 1.0, 0.4784], ["N", 0.6667, 0.1667, 0.4784], ["N", 0.8333, 0.5, 0.4784], ["N", 0.0, 0.8333, 0.4784], ["N", 1.0, 0.3333, 0.4784], ["Ga", 0.1667, 0.6667, 0.4362], ["Ga", 0.3333, 1.0, 0.4362], ["Ga", 0.1667, 0.1667, 0.4362], ["Ga", 0.3333, 0.5, 0.4362], ["Ga", 0.5, 0.8333, 0.4362], ["Ga", 0.5, 0.3333, 0.4362], ["Ga", 0.6667, 0.6667, 0.4362], ["Ga", 0.8333, 1.0, 0.4362], ["Ga", 0.6667, 0.1667, 0.4362], ["Ga", 0.8333, 0.5, 0.4362], ["Ga", 0.0, 0.8333, 0.4362], ["Ga", 1.0, 0.3333, 0.4362], ["N", 0.0, 0.5, 0.4225], ["N", 0.1667, 0.8333, 0.4225], ["N", 0.0, 0.0, 0.4225], ["N", 0.1667, 0.3333, 0.4225], ["N", 0.3333, 0.6667, 0.4225], ["N", 0.3333, 0.1667, 0.4225], ["N", 0.5, 0.5, 0.4225], ["N", 0.6667, 0.8333, 0.4225], ["N", 0.5, 0.0, 0.4225], ["N", 0.6667, 0.3333, 0.4225], ["N", 0.8333, 0.6667, 0.4225], ["N", 0.8333, 0.1667, 0.4225], ["Ga", 0.0, 0.5, 0.3803], ["Ga", 0.1667, 0.8333, 0.3803], ["Ga", 0.0, 0.0, 0.3803], ["Ga", 0.1667, 0.3333, 0.3803], ["Ga", 0.3333, 0.6667, 0.3803], ["Ga", 0.3333, 0.1667, 0.3803], ["Ga", 0.5, 0.5, 0.3803], ["Ga", 0.6667, 0.8333, 0.3803], ["Ga", 0.5, 0.0, 0.3803], ["Ga", 0.6667, 0.3333, 0.3803], ["Ga", 0.8333, 0.6667, 0.3803], ["Ga", 0.8333, 0.1667, 0.3803], ["N", 0.1667, 0.6667, 0.3666], ["N", 0.3333, 1.0, 0.3666], ["N", 0.1667, 0.1667, 0.3666], ["N", 0.3333, 0.5, 0.3666], ["N", 0.5, 0.8333, 0.3666], ["N", 0.5, 0.3333, 0.3666], ["N", 0.6667, 0.6667, 0.3666], ["N", 0.8333, 1.0, 0.3666], ["N", 0.6667, 0.1667, 0.3666], ["N", 0.8333, 0.5, 0.3666], ["N", 0.0, 0.8333, 0.3666], ["N", 1.0, 0.3333, 0.3666], ["H", 0.3333, 1.0, 0.3446], ["H", 0.1667, 0.1667, 0.3446], ["H", 0.3333, 0.5, 0.3446], ["H", 0.5, 0.8333, 0.3446], ["H", 0.6667, 0.6667, 0.3446], ["H", 0.6667, 0.1667, 0.3446], ["H", 0.8333, 0.5, 0.3446], ["H", 0.0, 0.8333, 0.3446], ["H", 1.0, 0.3333, 0.3446], ["Ga", 0.0044, 0.5016, 0.9995], ["Ga", 0.1695, 0.836, 0.9997], ["Ga", 0.9988, 0.0019, 0.9983], ["Ga", 0.1701, 0.3341, 0.0003], ["Ga", 0.3353, 0.6687, 0.9983], ["Ga", 0.33, 0.1649, 0.9991], ["Ga", 0.5014, 0.5037, 0.0053], ["Ga", 0.6684, 0.836, 0.0005], ["Ga", 0.4996, 0.9989, 0.0007], ["Ga", 0.6686, 0.3368, 0.0018], ["Ga", 0.8303, 0.6637, 0.9974], ["Ga", 0.8337, 0.1695, 0.0024], ["N", 0.1703, 0.6695, 0.0134], ["N", 0.3349, 0.0011, 0.0137], ["N", 0.1648, 0.1671, 0.0138], ["N", 0.3313, 0.5023, 0.0144], ["N", 0.4982, 0.833, 0.0142], ["N", 0.4999, 0.3337, 0.0145], ["N", 0.6699, 0.6703, 0.015], ["N", 0.8349, 0.003, 0.0142], ["N", 0.6643, 0.1663, 0.0144], ["N", 0.8374, 0.5016, 0.0142], ["N", 0.0003, 0.8341, 0.0121], ["N", 0.004, 0.3339, 0.0139], ["Ga", 0.1675, 0.6672, 0.0554], ["Ga", 0.3334, 0.0, 0.0558], ["Ga", 0.1659, 0.1664, 0.0556], ["Ga", 0.3319, 0.5006, 0.0564], ["Ga", 0.4993, 0.8328, 0.0559], ["Ga", 0.4997, 0.3323, 0.0563], ["Ga", 0.6688, 0.6683, 0.0564], ["Ga", 0.8341, 0.0001, 0.0559], ["Ga", 0.6658, 0.1663, 0.0563], ["Ga", 0.8345, 0.5012, 0.0557], ["Ga", 0.9997, 0.8332, 0.0548], ["Ga", 0.001, 0.3339, 0.056], ["N", 0.0, 0.5, 0.0697], ["N", 0.1667, 0.8333, 0.0697], ["N", 0.0, 0.0, 0.0697], ["N", 0.1667, 0.3333, 0.0697], ["N", 0.3333, 0.6667, 0.0697], ["N", 0.3333, 0.1667, 0.0697], ["N", 0.5, 0.5, 0.0697], ["N", 0.6667, 0.8333, 0.0697], ["N", 0.5, 0.0, 0.0697], ["N", 0.6667, 0.3333, 0.0697], ["N", 0.8333, 0.6667, 0.0697], ["N", 0.8333, 0.1667, 0.0697], ["Ga", 0.0, 0.5, 0.1118], ["Ga", 0.1667, 0.8333, 0.1118], ["Ga", 0.0, 0.0, 0.1118], ["Ga", 0.1667, 0.3333, 0.1118], ["Ga", 0.3333, 0.6667, 0.1118], ["Ga", 0.3333, 0.1667, 0.1118], ["Ga", 0.5, 0.5, 0.1118], ["Ga", 0.6667, 0.8333, 0.1118], ["Ga", 0.5, 0.0, 0.1118], ["Ga", 0.6667, 0.3333, 0.1118], ["Ga", 0.8333, 0.6667, 0.1118], ["Ga", 0.8333, 0.1667, 0.1118], ["N", 0.1667, 0.6667, 0.1256], ["N", 0.3333, 1.0, 0.1256], ["N", 0.1667, 0.1667, 0.1256], ["N", 0.3333, 0.5, 0.1256], ["N", 0.5, 0.8333, 0.1256], ["N", 0.5, 0.3333, 0.1256], ["N", 0.6667, 0.6667, 0.1256], ["N", 0.8333, 1.0, 0.1256], ["N", 0.6667, 0.1667, 0.1256], ["N", 0.8333, 0.5, 0.1256], ["N", 0.0, 0.8333, 0.1256], ["N", 1.0, 0.3333, 0.1256], ["Ga", 0.1667, 0.6667, 0.1677], ["Ga", 0.3333, 1.0, 0.1677], ["Ga", 0.1667, 0.1667, 0.1677], ["Ga", 0.3333, 0.5, 0.1677], ["Ga", 0.5, 0.8333, 0.1677], ["Ga", 0.5, 0.3333, 0.1677], ["Ga", 0.6667, 0.6667, 0.1677], ["Ga", 0.8333, 1.0, 0.1677], ["Ga", 0.6667, 0.1667, 0.1677], ["Ga", 0.8333, 0.5, 0.1677], ["Ga", 0.0, 0.8333, 0.1677], ["Ga", 1.0, 0.3333, 0.1677], ["N", 0.0, 0.5, 0.1815], ["N", 0.1667, 0.8333, 0.1815], ["N", 0.0, 0.0, 0.1815], ["N", 0.1667, 0.3333, 0.1815], ["N", 0.3333, 0.6667, 0.1815], ["N", 0.3333, 0.1667, 0.1815], ["N", 0.5, 0.5, 0.1815], ["N", 0.6667, 0.8333, 0.1815], ["N", 0.5, 0.0, 0.1815], ["N", 0.6667, 0.3333, 0.1815], ["N", 0.8333, 0.6667, 0.1815], ["N", 0.8333, 0.1667, 0.1815], ["Ga", 0.0, 0.5, 0.2236], ["Ga", 0.1667, 0.8333, 0.2236], ["Ga", 0.0, 0.0, 0.2236], ["Ga", 0.1667, 0.3333, 0.2236], ["Ga", 0.3333, 0.6667, 0.2236], ["Ga", 0.3333, 0.1667, 0.2236], ["Ga", 0.5, 0.5, 0.2236], ["Ga", 0.6667, 0.8333, 0.2236], ["Ga", 0.5, 0.0, 0.2236], ["Ga", 0.6667, 0.3333, 0.2236], ["Ga", 0.8333, 0.6667, 0.2236], ["Ga", 0.8333, 0.1667, 0.2236], ["N", 0.1667, 0.6667, 0.2374], ["N", 0.3333, 1.0, 0.2374], ["N", 0.1667, 0.1667, 0.2374], ["N", 0.3333, 0.5, 0.2374], ["N", 0.5, 0.8333, 0.2374], ["N", 0.5, 0.3333, 0.2374], ["N", 0.6667, 0.6667, 0.2374], ["N", 0.8333, 1.0, 0.2374], ["N", 0.6667, 0.1667, 0.2374], ["N", 0.8333, 0.5, 0.2374], ["N", 0.0, 0.8333, 0.2374], ["N", 1.0, 0.3333, 0.2374], ["H", 0.3333, 1.0, 0.2594], ["H", 0.1667, 0.1667, 0.2594], ["H", 0.3333, 0.5, 0.2594], ["H", 0.5, 0.8333, 0.2594], ["H", 0.6667, 0.6667, 0.2594], ["H", 0.6667, 0.1667, 0.2594], ["H", 0.8333, 0.5, 0.2594], ["H", 0.0, 0.8333, 0.2594], ["H", 1.0, 0.3333, 0.2594], ["Al", 0.1066, 0.8695, 0.822], ["O", 0.3107, 0.5143, 0.8138], ["O", 0.2019, 0.3578, 0.957], ["O", 0.4258, 0.2631, 0.7533], ["Mg", 0.1029, 0.0314, 0.8765], ["Al", 0.5516, 0.832, 0.71], ["N", 0.8327, 0.3565, 0.9078], ["O", 0.1433, 0.4611, 0.9055], ["Al", 0.6673, 0.9828, 0.6555], ["N", 0.0121, 0.4893, 0.9589], ["Al", 0.5138, 0.1667, 0.7635], ["O", 0.5633, 0.353, 0.8664], ["Al", 0.5181, 0.6812, 0.9463], ["O", 0.6971, 0.501, 0.8114], ["O", 0.5996, 0.731, 0.7918], ["O", 0.6122, 0.6452, 0.9194], ["Mg", 0.8483, 0.9713, 0.7126], ["O", 0.1531, 0.8548, 0.7341], ["O", 0.0277, 0.0377, 0.6412], ["O", 0.5668, 0.1533, 0.9059], ["Al", 0.9228, 0.9649, 0.8241], ["Mg", 0.1585, 0.0103, 0.9354], ["Al", 0.7478, 0.6518, 0.8336], ["Al", 0.3572, 0.3378, 0.9473], ["Mg", 0.3267, 0.8214, 0.6636], ["O", 0.411, 0.9801, 0.7611], ["Mg", 0.7695, 0.4292, 0.8692], ["N", 0.0589, 0.1676, 0.8967], ["O", 0.1206, 0.8529, 0.8615], ["O", 0.1063, 0.0549, 0.8321], ["O", 0.4917, 0.5111, 0.9645], ["O", 0.0825, 0.3197, 0.8449], ["O", 0.8258, 0.1472, 0.6427], ["N", 0.1797, 0.2488, 0.785], ["O", 0.6738, 0.8406, 0.6409], ["Al", 0.4129, 0.6336, 0.7858], ["O", 0.3252, 0.8403, 0.9062], ["O", 0.8146, 0.629, 0.8675], ["Al", 0.2955, 0.9255, 0.8785], ["N", 0.3411, 0.6679, 0.9548], ["Mg", 0.3559, 0.5265, 0.7126], ["N", 0.7038, 0.2932, 0.7537], ["O", 0.6886, 0.9745, 0.6918], ["N", 0.9816, 0.3769, 0.798], ["O", 0.0006, 0.0154, 0.7425], ["Mg", 0.8276, 0.8298, 0.9369], ["Al", 0.0956, 0.9659, 0.7202], ["O", 0.5769, 0.6016, 0.8466], ["N", 0.264, 0.3128, 0.7194], ["Mg", 0.944, 0.6935, 0.7319], ["Mg", 0.6423, 0.6721, 0.6623], ["Al", 0.4616, 0.1806, 0.881], ["O", 0.5257, 0.6761, 0.6945], ["O", 0.5432, 0.3425, 0.6942], ["O", 0.8282, 0.6834, 0.6463], ["O", 0.7083, 0.2755, 0.8354], ["O", 0.7584, 0.6386, 0.7496], ["Al", 0.9944, 0.1633, 0.6551], ["O", 0.1562, 0.7535, 0.8082], ["Mg", 0.1072, 0.5946, 0.7844], ["Mg", 0.8182, 0.327, 0.657], ["N", 0.6617, 0.8433, 0.9605], ["Al", 0.006, 0.1341, 0.7681], ["O", 0.6566, 0.3222, 0.6412], ["N", 0.1294, 0.4624, 0.6974], ["O", 0.523, 0.4906, 0.6432], ["Mg", 0.7076, 0.4686, 0.7707], ["O", 0.8152, 0.1778, 0.9618], ["Al", 0.3371, 0.8334, 0.9423], ["Al", 0.7295, 0.1744, 0.8951], ["Al", 0.9741, 0.7423, 0.8844], ["O", 0.2472, 0.0693, 0.7001], ["O", 0.133, 0.3281, 0.6426], ["Al", 0.5185, 0.338, 0.6563], ["O", 0.9099, 0.7979, 0.8177], ["O", 0.969, 0.2455, 0.7448], ["O", 0.9787, 0.519, 0.7468], ["Al", 0.1369, 0.3621, 0.809], ["Mg", 0.6638, 0.9256, 0.7853], ["N", 0.3251, 0.1696, 0.9594], ["Al", 0.3796, 0.2331, 0.7144], ["Al", 0.6732, 0.0028, 0.9459], ["N", 0.7645, 0.0422, 0.9126], ["O", 0.5013, 0.9888, 0.9582], ["O", 0.8732, 0.0336, 0.7946], ["O", 0.3598, 0.1956, 0.6429], ["Mg", 0.542, 0.5113, 0.886], ["O", 0.3966, 0.3186, 0.8231], ["O", 0.8181, 0.1694, 0.8623], ["Mg", 0.9706, 0.1506, 0.9355], ["Al", 0.1585, 0.3378, 0.8799], ["Al", 0.3323, 0.8743, 0.7923], ["O", 0.9948, 0.4735, 0.6424], ["O", 0.96, 0.4732, 0.8573], ["Al", 0.004, 0.4862, 0.8933], ["Al", 0.9838, 0.4883, 0.7082], ["Al", 0.6438, 0.5238, 0.9423], ["O", 0.4856, 0.1232, 0.7184], ["O", 0.3939, 0.8403, 0.7052], ["Al", 0.6269, 0.6819, 0.7558], ["N", 0.815, 0.6496, 0.9571], ["O", 0.6776, 0.3391, 0.9614], ["Al", 0.3413, 0.9405, 0.7262], ["Al", 0.9787, 0.7472, 0.6689], ["O", 0.3159, 0.7123, 0.7769], ["O", 0.9921, 0.0089, 0.9586], ["O", 0.5195, 0.1974, 0.8008], ["Al", 0.8769, 0.068, 0.8812], ["O", 0.3396, 0.4263, 0.8738], ["Mg", 0.1941, 0.0376, 0.6596], ["N", 0.4274, 0.0472, 0.8543], ["O", 0.2937, 0.6421, 0.6445], ["Al", 0.1488, 0.4873, 0.6584], ["O", 0.2487, 0.0001, 0.8], ["O", 0.5023, 0.3758, 0.9229], ["O", 0.8152, 0.3377, 0.6977], ["O", 0.1871, 0.836, 0.9588], ["N", 0.1534, 0.8394, 0.6496], ["O", 0.2858, 0.0746, 0.8972], ["Al", 0.556, 0.0965, 0.827], ["Al", 0.326, 0.3514, 0.7573], ["O", 0.5233, 0.9507, 0.8066], ["Al", 0.9038, 0.3207, 0.8366], ["O", 0.8612, 0.9371, 0.8588], ["Al", 0.4062, 0.4723, 0.8384], ["Al", 0.653, 0.2774, 0.7146], ["O", 0.6611, 0.8519, 0.741], ["Al", 0.5724, 0.3361, 0.8262], ["Mg", 0.002, 0.6702, 0.9441], ["Mg", 0.5034, 0.1901, 0.9412], ["Al", 0.091, 0.2905, 0.7132], ["Al", 0.1742, 0.5003, 0.9432], ["Al", 0.89, 0.34, 0.7625], ["O", 0.9836, 0.1461, 0.6915], ["O", 0.9655, 0.6234, 0.6943], ["O", 0.9897, 0.8687, 0.9098], ["N", 0.437, 0.5427, 0.755], ["O", 0.5103, 0.9732, 0.6441], ["O", 0.9547, 0.8556, 0.6967], ["Al", 0.2541, 0.1589, 0.8085], ["O", 0.0284, 0.6463, 0.9046], ["Al", 0.8351, 0.3494, 0.9464]]}, "definitions": "The barrier for holes is the channel's valence edge less the insulator's, and that for electrons is the insulator's conduction edge less the channel's. By our own rule, the glass's valence edge passes over one filled level for every 20 anions, which in oxides usually puts it 0.2 to 0.7 eV under the highest, and with nitrogen can put it further. Its conduction edge passes over up to as many empty levels that are spread over fewer than ten atoms.", "run_times": ["r²SCAN and HSE06 on the channel's crystal (4 atoms): 11 s on 16 vCPUs (Intel Xeon).", "melt, quench and vibrations of the glass with PET-MAD, 6 runs (127 atoms): 2,707 to 2,852 s each on 4 vCPUs (AMD EPYC).", "r²SCAN relaxation of the glass in the DFT code, 6 runs (127 atoms): 159 to 229 s each on 16 vCPUs (AMD EPYC, Intel Xeon).", "levels of the glass in the DFT code, once with HSE06 and twice with dielectric-dependent PBE0, 6 runs (127 atoms): 179 to 374 s each on 16 vCPUs (AMD EPYC).", "melt and quench of the insulator on the channel with PET-MAD, 10 runs (310 atoms): 842 to 1,916 s each on 16 vCPUs (AMD EPYC, Intel Xeon).", "r²SCAN relaxation of the stack in the DFT code, 10 runs (400 atoms): 292 to 769 s each on 16 vCPUs (AMD EPYC, Intel Xeon)."]}